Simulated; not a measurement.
{"formula": "CaPdPt2O6", "space_group": "Cmmm", "property": "quasiparticle band gap", "method": {"name": "G₀W₀ from r²SCAN, without phonons or spin–orbit coupling, but for the values that name the coupling", "program": "dft", "known_error": "In our tests on nine compounds of Fe, Co, Ni, Ru or Pt without moments, whose gaps are under 3 eV, G₀W₀ from r²SCAN missed the measured gap by 0.25 eV on average, and was usually too wide."}, "notes": ["For the gap with spin–orbit coupling, each band edge is moved as the coupling moves it in r²SCAN.", "The DFT code gives the quasiparticle levels, and our own scripts extrapolate them in plane waves and k-points and interpolate them onto a denser mesh of k-points.", "Coordinates of k are in the reciprocal axes of the conventional cell."], "caution": "Some of these results are doubtful; see the notes after them.", "structure": {"cell": {"a": 7.23, "b": 10.198, "c": 3.206}, "sites": [["Ca", "2a", 0, 0, 0], ["Pd", "2b", 0.5, 0, 0], ["Pt", "4f", 0.25, 0.25, 0.5], ["O", "4j", 0, 0.1631, 0.5], ["O", "8p", 0.2064, 0.3695, 0]], "relaxed_in": "r²SCAN", "starting_structure": "a guess, made by putting other elements into another crystal's structure, and relaxing or resizing it with learned potentials"}, "values": {"band_gap_eV": 1.46, "gap_type": "direct, or nearly so", "valence_top_at": "zone-boundary point k = (0, 1, 0.5)", "conduction_bottom_at": "zone-boundary point k = (0, 1, 0.5)", "least_direct_gap_eV": 1.46, "numerical_error_eV": 0.05, "quasiparticle_weight_at_valence_top": 0.72, "quasiparticle_weight_at_conduction_bottom": 0.73, "gap_between_the_same_states_in_r²SCAN_eV": 0.65, "gap_between_the_same_states_with_bare_exchange_eV": 8.7, "band_gap_with_spin_orbit_eV": 1.47, "least_direct_gap_with_spin_orbit_eV": 1.47}, "ground_state": {"method": "r²SCAN", "program": "dft", "energy_above_hull_meV_per_atom": 0, "band_gap_eV": 0.65, "band_gap_with_spin_orbit_eV": 0.66, "magnetic_order": "none"}, "notes_on_the_results": {"notes": ["Other k-points, in another valley or along a flat band, lie so near an edge in energy that whether the gap is direct is too close to tell. Taken at face value, the valence band is about as high at a point near k = (0.67, 0, 0.5) as at the zone-boundary point k = (0, 1, 0.5).", "On 128 k-points, with the screening and the empty bands cut off at 100 eV, G₀W₀'s gap is an unconverged 1.46 eV. Extrapolating the mesh, from 64 and 128 points, changes that by 0.00 eV. Extrapolating the basis, by runs with harder PAW files and cutoffs of up to 260 eV on a coarser mesh, and by a remainder that is fitted to higher cutoffs in small cells, changes it by 0.00 eV. The numerical error is about ±0.05 eV, mostly from the basis.", "Spin–orbit coupling changes r²SCAN's gap by under 0.02 eV."]}, "run_times": {"this_property": ["G₀W₀@r²SCAN quasiparticle energies with their ground state, 4 runs (10 atoms): from 17 s (16 k-points, 318 bands, 100 eV screening cutoff) to 53 s (16 k-points, 619 bands, 165 eV screening cutoff) on 4 vCPUs (Intel Xeon), summing to 2.4 min.", "G₀W₀@r²SCAN quasiparticle energies with their ground state, 2 runs (10 atoms): 21 s (16 k-points, 1,175 bands, 260 eV screening cutoff) and 41 s (128 k-points, 318 bands, 100 eV screening cutoff) on 16 vCPUs (Intel Xeon).", "r²SCAN single point with band energies (10 atoms, 180 k-points, bands at 29 k-points): 10 s on 4 vCPUs (Intel Xeon).", "r²SCAN+SOC single point with band energies (10 atoms, 144 k-points, with a search for the band edges over many further k-points): 9 s on 16 vCPUs (Intel Xeon).", "Together these used 29 vCPU-minutes."]}}